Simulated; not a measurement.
{"formula": "Hf2ZrPd2", "space_group": "P4/mbm", "property": "electric field gradients and quadrupole couplings", "method": {"name": "r²SCAN", "program": "our DFT code", "known_error": "In our tests on 74 crystals, 83 quadrupole couplings of various elements lay typically 10% from the measured ones, and within 25% four times in five, though small ones can be far off."}, "notes": ["The gradients are for atoms at rest. Vzz is the tensor's principal value of largest size. A coupling is the size of eQVzz/h, for the isotope's tabulated quadrupole moment Q (Stone, IAEA, INDC(NDS)-0833, 2021).", "Spin–orbit coupling is left out, which can move the gradients at and beside Hf. In our tests it moved some heavy elements' by next to nothing, and Bi's in Bi₂Se₃ by over half.", "The gradient at Pd is what is left of large parts that cancel. In our repeats of gradients over 0.3 × 10²¹ V/m² that passed our other checks, our DFT code's and VASP's sizes differed by over a quarter at 3 of 36 sites of Pd and 12 of 55 of Pt."], "caution": "Some of these results are doubtful; see the notes after them.", "values": {"sites": {"Hf": {"Vzz_1e21_V_per_m2": 6.97, "asymmetry": 0.82, "Vzz_axis": "at right angles to c", "isotope": "177Hf", "quadrupole_coupling_size_MHz": 568, "highest_NQR_line_MHz": 113}, "Zr": {"Vzz_1e21_V_per_m2": 6.92, "asymmetry": 0.0, "isotope": "91Zr", "quadrupole_coupling_size_MHz": 29.5, "highest_NQR_line_MHz": 8.84}, "Pd": {"Vzz_1e21_V_per_m2": 13.1, "asymmetry": 0.1, "isotope": "105Pd", "quadrupole_coupling_size_MHz": 209, "highest_NQR_line_MHz": 62.6}}}, "structure": {"cell": {"a": 7.691, "c": 3.282}, "sites": [["Hf", "4g", 0.1682, 0.6682, 0], ["Zr", "2b", 0, 0, 0.5], ["Pd", "4h", 0.3719, 0.8719, 0.5]], "relaxed_in": "r²SCAN", "starting_structure": "a calculated one from the Alexandria database"}, "ground_state": {"method": "r²SCAN", "program": "our DFT code", "energy_above_hull_meV_per_atom": 68, "magnetic_order": "none"}, "notes_on_the_results": {"notes": ["At Zr and Pd, a coarser mesh of k-points may change the gradient by up to a quarter, or by 0.04 × 10²¹ V/m² where it is small.", "Where the asymmetry is near 1, Vzz's sign and axis say little."]}, "run_times": {"this_property": ["Our DFT code, r²SCAN single point with electric field gradients (10 atoms, 2,106 k-points): 17 s on 16 vCPUs (AMD EPYC).", "Our DFT code, r²SCAN single point with electric field gradients (10 atoms, 980 k-points): 64 s on 4 vCPUs (Intel Xeon).", "Together these used 8.8 vCPU-minutes."]}}